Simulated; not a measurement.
{"formula": "Ca3(BH4)3(BO3)", "space_group": "Cmc2_1", "property": "Pockels effect", "method": {"name": "r²SCAN perturbation theory for χ⁽²⁾, the Raman tensors, the Born charges and the vibrations at Γ, in a clamped cell at 0 K and at low optical frequency", "program": "The DFT code, with our own scripts for combining those by Veithen, Gonze and Ghosez's formula", "known_error": "In our tests on ten bulk crystals with gaps over 1.5 eV in r²SCAN, a main entry was typically 16% from the measured one and 0.6 to 1.3 times it, but three or four times off against films of AlN and GaN, and other entries were rougher."}, "notes": ["r is in Voigt's notation, with x, y and z along a, b and c. Symmetry gives the entries that aren't listed, and all change sign in the inverted crystal.", "Each largest value is over all polarisations of the light and directions of the field. The field's sense, which isn't given, is the one that makes r positive, and its parts' signs follow that.", "A field E changes the refractive index n by −n³rE/2.", "The groups that contain hydrogen are held in one orientation here. In a real crystal such groups often turn or are disordered, which can average their share of the effect away.", "The remaining notes are on the crystal's structure and ground state.", "The gap in r²SCAN is typically 20 to 30% too narrow, by our tests."], "structure": {"cell": {"a": 8.937, "b": 7.999, "c": 11.748}, "sites": [["Ca", "4a", 0, 0.0793, 0], ["Ca", "8b", 0.2318, 0.2217, 0.2684], ["H", "4a", 0, 0.3508, 0.7928], ["H", "4a", 0, 0.4105, 0.3339], ["H", "8b", 0.1088, 0.4879, 0.1932], ["H", "8b", 0.1245, 0.2405, 0.4523], ["H", "8b", 0.1623, 0.3356, 0.979], ["H", "8b", 0.1799, 0.1238, 0.5945], ["H", "8b", 0.2442, 0.3575, 0.5643], ["B", "4a", 0, -0.001, 0.7758], ["B", "4a", 0, 0.4931, 0.754], ["B", "8b", 0.2235, 0.2213, 0.5216], ["O", "4a", 0, 0.1233, 0.1932], ["O", "8b", 0.1329, 0.0485, 0.8241]], "relaxed_in": "r²SCAN", "starting_structure": "a calculated one from the Materials Project"}, "values": {"largest_r_pm_per_V": 0.67, "largest_n3r_pm_per_V": 3.28, "largest_n3r_over_the_permittivity_along_the_field_pm_per_V": 0.46, "of_the_largest_r": {"light_polarised": "along a", "field": "along c", "electrons_part_pm_per_V": 0.33, "ions_part_pm_per_V": 0.34, "clamped_permittivity_along_the_field": 7.14, "vibrations_that_give_most": [{"frequency_cm-1": 255, "part_pm_per_V": 0.1, "kinetic_energy": "61% on B and 22% on H"}]}, "r_pm_per_V": {"r13": -0.67, "r51": -0.47, "r33": 0.35, "r42": 0.03, "r23": 0.0}, "electrons_parts_pm_per_V": {"r13": -0.33, "r51": -0.33, "r33": 0.17, "r42": 0.13, "r23": 0.13}, "ions_parts_pm_per_V": {"r13": -0.34, "r51": -0.14, "r33": 0.19, "r42": -0.1, "r23": -0.13}, "refractive_indices_for_light_polarised": {"along a": 1.698, "along b": 1.68, "along c": 1.69}}, "ground_state": {"method": "r²SCAN", "program": "dft", "energy_above_hull_meV_per_atom": 0, "magnetic_order": "none"}, "notes_on_the_results": {"notes": ["The electrons' response keeps r²SCAN's own gap, which is about 5.2 eV on its k-mesh, though a mesh can miss the band edges. The cell is clamped, as above its acoustic resonances, so the part that a piezoelectric strain adds is left out.", "The product n³r is largest for about the same light and field as r.", "The ratio of n³r to the clamped permittivity along the field is largest for about the same light and field as r."]}, "run_times": {"this_property": ["r²SCAN DFPT Raman tensors and χ⁽²⁾ with their ground state (44 atoms, 18 k-points, 32-point k-mesh for the density and further k-points of its own for the field's response): 79 s on 16 vCPUs (AMD EPYC).", "r²SCAN DFPT Γ-point phonons, permittivity and Born charges with their ground state (44 atoms, 32 k-points, further k-points of its own for the field's response): 98 s on 16 vCPUs (AMD EPYC).", "Together these used 47 vCPU-minutes."]}}